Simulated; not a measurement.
{"formula": "BiSbO4", "space_group": "C2/c", "property": "relaxed structure and ground state", "method": {"name": "BEEF-vdW", "program": "VASP 6.6.1", "in_general": "The crystal is relaxed with density functional theory in VASP, a plane-wave PAW code, using BEEF-vdW, a nonlocal van der Waals functional that was trained on molecules, solids and surfaces, with spin. DFT starts from a learned potential's guess (PET-MAD or PET-OMat) where that lies near the starting structure, and from the starting structure too where the guess goes far. A few collinear magnetic orders are tried wherever a moment survives, and the relaxation keeps the starting symmetry unless such an order lowers it. All this is at 0 K, for perfectly ordered crystals, without zero-point energy, spin–orbit coupling or a Hubbard U. VASP gives the energies, forces and stresses, and our own optimiser moves the atoms and the cell, with the stress corrected for the finite cutoff.", "caveats": ["Spin–orbit coupling, which is left out, may narrow this gap. In our tests on 266 insulators with bismuth, pooled over methods from PBE and r²SCAN to hybrids and G₀W₀, it took 0.45 eV off the gap in the median, and up to 1.7."]}, "structure": {"cell": {"a": 12.202, "b": 5.003, "c": 5.638, "beta": 104.49}, "sites": [["Bi", "4e", 0, 0.2366, 0.25], ["Sb", "4c", 0.25, 0.25, 0], ["O", "8f", 0.0963, 0.0923, 0.9611], ["O", "8f", 0.1857, 0.4683, 0.6899]], "relaxed_in": "BEEF-vdW", "starting_structure": "a measured one from the Crystallography Open Database", "before_relaxation": {"space_group": "C2/c", "cell": {"a": 12.029, "b": 4.878, "c": 5.452, "beta": 105.29}, "sites": [["Bi", "4e", 0, 0.2375, 0.25], ["Sb", "4c", 0.25, 0.25, 0], ["O", "8f", 0.095, 0.091, 0.966], ["O", "8f", 0.188, 0.458, 0.678]]}}, "values": {"volume_Å3_per_atom": 13.89, "density_g_per_cm3": 7.87, "formation_energy_eV_per_atom": -1.337, "band_gap_eV": 2.4, "least_direct_gap_eV": 2.44, "magnetic_order": "none"}, "measured": ["Measured at 293 K: a = 12.029 Å, b = 4.878 Å, c = 5.452 Å and β = 105.29° (Acta Chemica Scandinavica, 1995; COD 1558107). The relaxed volume is 8.0% larger. In the measured cell, the relaxed fractional coordinates put every atom within 0.10 Å of its measured place."], "notes_on_the_results": {"notes": ["Relaxed BiSbO₄: space group C2/c, 12 atoms in the primitive cell, 13.89 Å³ per atom, 7.87 g/cm³", "Neighbours: Bi has 6 O (2 at 2.19, 2 at 2.35 and 2 at 2.80 Å) [2 more O at 3.13 Å]. Sb has 6 O (2 at 2.00 and 4 at 2.04 Å) [SbO₆ octahedron, angles 82 to 98°]. O1 has 1 Sb at 2.00 Å and 2 Bi at 2.19 and 2.35 Å. O2 has 2 Sb at 2.04 Å (135° apart) and 1 Bi at 2.80 Å. The shortest Bi–Sb distance is 3.67 Å, Bi–Bi 3.68 Å and Sb–Sb 3.77 Å.", "Formation energy: −1.337 eV per atom, from rhombohedral Bi (space group R-3m), rhombohedral Sb (space group R-3m) and O₂ molecules.", "Magnetism: no moments survive from a start with parallel spins.", "Band gap (BEEF-vdW): 2.40 eV, indirect, from Γ to a point near k = (0.72, 0, 0.02). The least direct gap is 2.44 eV, at a point near k = (0.59, 0, 0.03). Spin–orbit coupling, which is left out, may narrow this gap. In our tests on 266 insulators with bismuth, pooled over methods from PBE and r²SCAN to hybrids and G₀W₀, it took 0.45 eV off the gap in the median, and up to 1.7. Here k is in the reciprocal axes of the conventional cell."]}, "run_times": {"this_calculation": ["VASP, BEEF-vdW single point, 2 runs (12 atoms): 90 s (36 k-points, spin-polarised, light settings) and 4.7 min (128 k-points) on 16 vCPUs (AMD EPYC).", "The learned potential PET-OMat, finite-difference Hessian to precondition DFT's relaxation (12 atoms): 10 s on 4 vCPUs (AMD EPYC).", "VASP, BEEF-vdW relaxation (12 atoms, 36 k-points, 4 steps): 3.8 min on 16 vCPUs (AMD EPYC).", "VASP, BEEF-vdW single point with band energies (12 atoms, 60 k-points, bands at 157 k-points): 5.6 min on 16 vCPUs (AMD EPYC).", "Together these used 4.2 vCPU-hours."]}}